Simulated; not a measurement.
{"formula": "Sr2ZnS3", "space_group": "Pnma", "property": "point defect", "of": {"defect": "S vacancy", "site": ["S", "4c", 0.3737, 0.25, 0.5719]}, "method": {"name": "HSE06 supercell at one k-point, with the atoms held where r²SCAN left them after a search in PBEsol, and corrected for its size", "program": "VASP 6.6.1, with our DFT code for the band gap and the permittivities, and pydefect 0.10.1 for the correction", "known_error": "Seven anion vacancies' levels were 0.5 eV from measured ones on average."}, "notes": ["The remaining notes are on the crystal's structure and ground state.", "The gap in r²SCAN is typically 20 to 30% too narrow, by our tests."], "caution": "Some of these results are doubtful; see the notes after them.", "structure": {"cell": {"a": 8.481, "b": 4.072, "c": 16.438}, "sites": [["Sr", "4c", 0.0804, 0.25, 0.2149], ["Sr", "4c", 0.2424, 0.25, 0.9579], ["Zn", "4c", 0.128, 0.25, 0.6338], ["S", "4c", 0.0061, 0.25, 0.4006], ["S", "4c", 0.1812, 0.25, 0.7737], ["S", "4c", 0.3737, 0.25, 0.5719]], "relaxed_in": "r²SCAN", "starting_structure": "a calculated one from the Materials Project"}, "values": {"host_band_gap_eV": 3.38, "stable_charges": [2, 1, 0], "further_charges_may_be_stable": true, "transition_levels": [{"charges": "+2/+1", "above_valence_band_eV": 1.81, "below_conduction_band_eV": 1.57}, {"charges": "+1/0", "above_valence_band_eV": 1.88, "below_conduction_band_eV": 1.5}]}, "ground_state": {"method": "r²SCAN", "program": "our DFT code", "energy_above_hull_meV_per_atom": 36, "magnetic_order": "none"}, "notes_on_the_results": {"notes": ["Charges from +2 to 0 were calculated, in a supercell of 96 atoms whose images lie 11.8 Å apart. There, at one mean-value k-point, away from Γ, VASP relaxed seven defect structures with PBEsol, and then, with r²SCAN, the best at each charge that the defect held. A relaxation stops, often at its first step in the second functional, once it is predicted to gain under 4 meV more in the first or 8 meV in the second, and that gain is counted. One that runs out of steps may have up to 50 meV left. The size correction (after Kumagai and Oba) uses a static permittivity of 11.5 to 12.2 by axis. Of three sites it is on the one that is lowest at a charge of +2, by 0.06 and 0.26 eV in PBEsol. Its other charges were started only there, and on another site its levels may differ.", "VASP then ran HSE06 on three of the defect's structures and on the perfect cell, with the atoms held. Those are the states that were stable in r²SCAN or might become so, and the hybrid hasn't tested any other charge. The valence-band top is the perfect cell's highest level, moved by r²SCAN's step from its k-point to the true top, and the gap of 3.4 eV is HSE06's by our DFT code.", "As the Fermi level rises through the gap, the defect's charge goes from +2 to +1, then 0. (+2/+1) lies 1.81 eV above the valence-band top and 1.57 eV below the conduction-band bottom. (+1/0) lies 1.88 eV above the valence-band top and 1.50 eV below the conduction-band bottom. No negative state was found to be stable in the gap.", "Counting from the valence-band top, the study from r²SCAN's energies, in the same gap, has (+2/+1) at 1.76 eV; (+1/0) at 1.86 eV.", "At a charge of +2, its nearest Zn (at first 2.32 Å away) moves about 0.6 Å outwards. At a charge of +1, with one unpaired electron and 40% of the atoms' spin on one Zn, its nearest Zn (at first 2.32 Å away) moves about 0.15 Å inwards. At a charge of 0, its nearest Zn (at first 2.32 Å away) moves about 0.65 Å inwards.", "No run was made at a negative charge, since the search stops where PBEsol shows no level of the defect's own for more electrons, so such a state isn't ruled out.", "The study in r²SCAN has these doubts, which the hybrid hasn't tested. With the Fermi level at the conduction-band bottom, Zn on S's site and a distant vacancy of Zn together cost 1.4 eV less, so there this vacancy may turn into such a pair.", "The charge +1 is stable by only 0.03 eV, which is within this method's error, so it may not be stable at all. HSE06 often makes so wide a gap too narrow, by a few tenths of an eV or, in the widest, by over 2 eV, so levels may lie further from one edge or both than is given, and one just inside the true gap may be missed."]}, "run_times": {"this_property": ["Our DFT code, r²SCAN single point (24 atoms, 16 k-points): 11 s on 4 vCPUs (AMD EPYC 9R45).", "Our DFT code, HSE06 single point (24 atoms, 24 k-points): 1.8 min on 32 vCPUs (AMD EPYC).", "Our DFT code, r²SCAN single point with band energies (24 atoms, 32 k-points, bands at 4 k-points): 33 s on 4 vCPUs (AMD EPYC).", "Our DFT code, r²SCAN DFPT Γ-point phonons, permittivity and Born charges with their ground state (24 atoms, 30 k-points, further k-points of its own for the field's response): 2.3 min on 16 vCPUs (AMD EPYC).", "pydefect, finite-size charge corrections, 10 runs: 2 to 3 s each on 4 vCPUs, summing to 24 s.", "Its runs, timed or not, include those on the perfect crystal, and the semilocal search for the defect's structures."]}}